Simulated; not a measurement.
{"formula": "MgZn4Se5", "space_group": "P3m1", "property": "Seebeck coefficient against doping and temperature", "of": {"carriers": "holes"}, "method": {"name": "Boltzmann equation at a constant relaxation time, on r²SCAN's bands with spin–orbit coupling", "program": "The DFT code and BoltzTraP2 26.3.1", "known_error": "In our only tests with gaps over 1 eV in r²SCAN, on three oxides and TiCoSb, whose gaps reach 2.2 eV, it fell short of all 14 measured coefficients, typically by a third. Our checks add no k-points between the lines that a note describes, so a value can occasionally be off by several times what they show, above all where many bands cross near an edge, as in a supercell."}, "notes": ["Each mass is that of one parabolic band with as many holes and the same conductivity or Seebeck coefficient.", "While one sign of carrier conducts, the coefficient depends on how the relaxation time changes with energy, and not on its length. The second set of values has scattering in proportion to the density of states, which in doped crystals missed measurements by more, nearly always falling short, and sometimes had the wrong sign.", "Doping only moves the Fermi level in the static crystal's bands, which is crude at 10²¹ per cm³. Phonon drag and polarons are left out, and whether the crystal can be so doped or so heated isn't calculated.", "The remaining notes are on the crystal's structure and ground state.", "The gap in r²SCAN is typically 20 to 30% too narrow, by our tests."], "caution": "Some of these results are doubtful; see the notes after them.", "structure": {"cell": {"a": 4.038, "c": 33.209}, "sites": [["Mg", "1a", 0, 0, 0], ["Mg", "1a", 0, 0, 0.2048], ["Zn", "1a", 0, 0, 0.4056], ["Zn", "1a", 0, 0, 0.6024], ["Zn", "1a", 0, 0, 0.7991], ["Zn", "1b", "1/3", "2/3", 0.1023], ["Zn", "1b", "1/3", "2/3", 0.3072], ["Zn", "1b", "1/3", "2/3", 0.504], ["Zn", "1b", "1/3", "2/3", 0.7008], ["Zn", "1b", "1/3", "2/3", 0.8974], ["Se", "1a", 0, 0, 0.1271], ["Se", "1a", 0, 0, 0.3315], ["Se", "1a", 0, 0, 0.5283], ["Se", "1a", 0, 0, 0.7251], ["Se", "1a", 0, 0, 0.9222], ["Se", "1b", "1/3", "2/3", 0.0285], ["Se", "1b", "1/3", "2/3", 0.2334], ["Se", "1b", "1/3", "2/3", 0.4299], ["Se", "1b", "1/3", "2/3", 0.6267], ["Se", "1b", "1/3", "2/3", 0.8234]], "relaxed_in": "r²SCAN", "starting_structure": "a calculated one from the Alexandria database"}, "values": {"net_doping_per_cm3": [1e+18, 1e+19, 1e+20, 1e+21], "seebeck_coefficient_microvolt_per_K": {"300 K": [422, 237, 132, 43], "600 K": [571, 377, 204, 83], "900 K": [648, 451, 264, 121]}, "seebeck_coefficient_with_scattering_by_density_of_states_microvolt_per_K": {"300 K": [351, 157, 65, 9], "600 K": [473, 279, 125, 26], "900 K": [549, 353, 175, 49]}, "seebeck_coefficient_by_axis_microvolt_per_K": {"a": {"300 K": [420, 236, 131, 42], "600 K": [570, 376, 203, 81], "900 K": [647, 450, 262, 119]}, "c": {"300 K": [null, null, null, null], "600 K": [null, null, null, null], "900 K": [null, null, null, null]}}, "conductivity_over_relaxation_time_1e18_per_ohm_m_s": {"300 K": [0.028, 0.25, 1.9, 17], "600 K": [0.021, 0.2, 1.9, 17], "900 K": [0.019, 0.19, 1.8, 16]}, "conductivity_over_relaxation_time_by_axis_1e18_per_ohm_m_s": {"a": {"300 K": [0.041, 0.38, 2.7, 24], "600 K": [0.03, 0.3, 2.8, 24], "900 K": [0.028, 0.27, 2.7, 24]}, "c": {"300 K": [null, null, null, null], "600 K": [null, null, null, null], "900 K": [null, null, null, null]}}, "undoped_seebeck_coefficient_microvolt_per_K": {"900 K": -855}, "undoped_seebeck_coefficient_with_scattering_by_density_of_states_microvolt_per_K": {"900 K": -1055}, "undoped_seebeck_coefficient_by_axis_microvolt_per_K": {"a": {"900 K": -778}, "c": {"900 K": -1088}}, "undoped_conductivity_over_relaxation_time_1e18_per_ohm_m_s": {"900 K": 3.1e-05}, "undoped_conductivity_over_relaxation_time_by_axis_1e18_per_ohm_m_s": {"a": {"900 K": 3.5e-05}, "c": {"900 K": 2.3e-05}}, "undoped_carriers_of_each_sign_per_cm3": {"900 K": 180000000000000.0}, "fermi_level_below_the_valence_band_top_eV": {"300 K": [-0.07, -0.01, 0.08, 0.32], "600 K": [-0.21, -0.09, 0.05, 0.31], "900 K": [-0.37, -0.19, 0.0, 0.29]}, "conductivity_mass_in_electron_masses": {"300 K": [1.0, 1.1, 1.5, 1.7], "600 K": [1.4, 1.4, 1.5, 1.7], "900 K": [1.5, 1.5, 1.5, 1.7]}, "seebeck_mass_in_electron_masses": {"300 K": [0.57, 0.61, 1.1, 1.4], "600 K": [0.92, 0.94, 1.1, 1.4], "900 K": [1.1, 1.1, 1.2, 1.5]}, "highest_power_factor_over_relaxation_time_1e10_W_per_m_K2_s": {"300 K": 3.5, "600 K": 11, "900 K": 24}, "doping_at_that_power_factor_per_cm3": {"300 K": 2e+20, "600 K": 1e+21, "900 K": 1e+21}, "seebeck_coefficient_at_that_power_factor_microvolt_per_K": {"300 K": 111, "600 K": 83, "900 K": 121}, "with_a_coefficient_of_at_least_100_microvolt_per_K": {"highest_power_factor_over_relaxation_time_1e10_W_per_m_K2_s": {"600 K": 9.8}, "doping_at_that_power_factor_per_cm3": {"600 K": 5e+20}, "seebeck_coefficient_at_that_power_factor_microvolt_per_K": {"600 K": 102}}, "gap_of_these_bands_eV": 1.87}, "ground_state": {"method": "r²SCAN", "program": "dft", "energy_above_hull_meV_per_atom": 14, "magnetic_order": "none"}, "notes_on_the_results": {"notes": ["The bands have a gap of 1.87 eV, against a gap of 1.99 eV without spin–orbit coupling.", "The sums count the calculated bands' states within 1.2 eV of the band edges, with BoltzTraP2's limit on the Fermi function's argument (fd._FD_XMAX) set to 60. For the second set, our script finds the mean squared velocity at each energy in bins of 0.005 meV, on up to eight randomly shifted k-meshes.", "BoltzTraP2 interpolated the bands from 206 k-points that symmetry leaves distinct, and misses further points near the edges by about 1 meV. The crystal's lattice planes lie up to 33.2 Å apart, so each k-point near a band edge was put on a line of 16 across the zone, at right angles to those planes. As a check, the sums were repeated with lines of half as many, and with a Fourier series that is smoother from one line to the next, each time with other random shifts. That changes the given tables of Seebeck coefficients and conductivities by 4% or less, with a coefficient's size taken as at least 86 μV/K and at most 500. Any that it changes by over 5%, or doesn't give, is null, as is an axis's coefficient wherever its conductivity is. So is any mass or power factor that rests on one, or itself changes by over 10%, or whose best doping isn't settled.", "The undoped values hang on the gap, and the coefficient above all on the assumption that electrons and holes have the same relaxation time. At 900 K they hold only for a perfect crystal, since a real one's defects can outnumber so few carriers. At 300 and 600 K so few carriers cross the gap that they aren't given.", "The values without an axis are for grains of all orientations side by side. It can conduct under 5% as well along c as it does at best, so the coefficient there is of little use.", "The highest power factor is sought among the dopings of 10¹⁷ to 10²¹ per cm³ that give the coefficient the carriers' own sign, and leave the Fermi level within 0.5 eV of the gap. At 600 and 900 K it is still rising at one of those limits. At 600 K its coefficient is under 100 μV/K in size, so the carriers' own conduction of heat would leave a poor thermoelectric."]}, "run_times": {"this_property": ["r²SCAN+SOC single point with band energies, 3 runs (20 atoms, 36 k-points): from 37 s (bands at 19 k-points) to 56 s (bands at 31 k-points) on 16 vCPUs (AMD EPYC), summing to 2.2 min.", "r²SCAN+SOC single point with band energies, 2 runs (20 atoms, 36 k-points): 4.8 min (bands at 89 k-points) and 9.3 min (bands at 88 k-points) on 16 vCPUs (Intel Xeon).", "BoltzTraP2, band interpolation and Boltzmann transport, 3 runs (20 atoms, 58 bands): from 39 s (110 irreducible k-points) to 3.6 min (206 irreducible k-points) on 4 vCPUs (AMD EPYC), summing to 6.8 min.", "Together these used 4.8 vCPU-hours."]}}